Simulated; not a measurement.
{"what": "Modifying a surface, as before an etch: N replaced by 3 Cl, on bare TiN(100)", "coverage": "1 exchange in the cell, which is 1.4 per nm², or 1/8 for each (1×1) cell of the unreconstructed face", "series": "The coverage changes, through 1, 2 and 4 in the cell.", "method": "Plane-wave PAW DFT in our DFT code, with a smooth cutoff centred on 570 eV, a shifted 4×4 mesh, a dipole correction, and Gaussian smearing of 0.2 eV, extrapolated to zero. Slabs and gases were relaxed in r²SCAN+rVV10. RPBE and rev-vdW-DF2 are single points on the r²SCAN+rVV10 structures and lattice, and of those only rev-vdW-DF2 has dispersion. The cell keeps the untreated lattice, so a modified layer can be strained. Energies have no zero-point, thermal or spin–orbit terms, and none is a barrier. Each slab's energy had a search for lower electronic states, spin-polarised ones included. Each gas is the lowest of a few shapes, in each functional's own lowest spin, which needn't be the measured ground state.", "starting_surface": "Ti₃₂N₃₂, over 71.4 Å². The slab was cut from the bulk crystal, with 4 atomic layers. The lowest 2 are held at the bulk's places.", "search": "Basin hopping with short anneals, on the learned potentials PET-MAD-XS and PET-MAD-S (1.6), which have no spin, tried 5,100 structures, with the added atoms on the surface, in its bonds and beneath it. The lowest structures with other added elements were also tried here, first on a learned potential. The surface's own atoms could move, but none was added or lost beyond the exchange, which fixes only the net composition. A structure didn't count if a molecule had come off, if two like added atoms had bonded, if one lay among the held atoms, or if it stood over 6 Å above the starting top. DFT calculated 8 of them and relaxed 1, with PET-MAD-S choosing the optimiser's steps. DFT ranked them without spin, apart from the few that had a search for lower states. The lowest in this cell needn't be the real surface's form, nor one that it can reach.", "known_errors": "This surface's values haven't been checked against measurements. On elemental metals, r²SCAN+rVV10 overbound 14 measured adatoms by a mean 12% of their bonds (0.41 eV), and RPBE erred by 5%. Against nine measured enthalpies of reactions among main-group gases, the bare electronic energies were off by a mean 2% (0.16 eV) in r²SCAN+rVV10, 8% in RPBE, 5% in rev-vdW-DF2 and 2% in HSE06. Against four of tungsten's fluorides, which also lack spin–orbit coupling, r²SCAN+rVV10 overbound by a mean 7% (0.9 eV). Removal energies haven't been checked against measurements, and aren't etch rates. They can jump by several eV between coverages, with how well the hole heals. Of about 1,600 whose remaining atoms another calculation also reached, a fifth were over 10% lower with the rest in its lowest known form. RPBE's removal energies can be far below the others'. In one test each on Si, TiN and HfO₂, relaxing the slabs in RPBE at its own volume raised them by 1, 5 and 19% (up to 0.65 eV), which closed under a fifth of that difference. A second search, twice as hard and from another seed, ended over 0.05 eV a cell above or below the first in 3 of 78 plain overlayers, and in 33 of 76 rebuilt layers. Those 33 differed by a median 3% of the mean reaction energy (0.04 eV), and four by over 10%. On the same structures and one k-point, VASP differed from our DFT code by a mean 0.7% in both 173 reaction energies (0.01 eV) and 100 removal energies (0.03 eV). We relaxed six structures on this face again in r²SCAN+rVV10, on a slab with two more free layers. That raised their mean reaction energies by 1 to 5% (0.05 to 0.13 eV), and moved their changes of the work function by at most 4%.", "lowest_structure_in_r²SCAN+rVV10": "The added atoms lie on the surface, and break none of its back bonds.", "reaction_energies_eV (negative is downhill)": [{"reaction": "N(surface) + 3 HCl(g) → 3 Cl(surface) + NH₃(g)", "mean_from_the_starting_surface": {"r²SCAN+rVV10": -3.68, "RPBE": -2.62, "rev-vdW-DF2": -3.25}, "methods_on_its_sign": "they agree"}, {"reaction": "N(surface) + 3/2 Cl₂(g) → 3 Cl(surface) + 1/2 N₂(g)", "mean_from_the_starting_surface": {"r²SCAN+rVV10": -5.56, "RPBE": -4.54, "rev-vdW-DF2": -4.99}, "methods_on_its_sign": "they agree"}], "taking_off_an_atom": {"about": "The energy to take one atom of the surface into the gas, alone or with ligands from within 5 Å. PET-MAD-S ranked up to 12 unlike atoms that have enough within that reach, mostly with only their own and the nearest others, and DFT relaxed what the easiest of those left behind. That had no further search, so each value is an upper bound on its reaction's energy in this cell. A lone atom was taken from a modified site. Bonds and moves are net changes, since a like atom can drop into the hole. Only these products were tried.", "from_this_surface": [{"leaves_as": "TiCl(g)", "its_unpaired_electrons_in_r²SCAN+rVV10": 3, "energy_eV": {"r²SCAN+rVV10": 7.45, "RPBE": 6.39, "rev-vdW-DF2": 7.82}, "methods_on_the_sign": "they agree", "bonds_cut": {"Ti–N": 5}, "its_ligands": "It had 1 of its 1 ligand already.", "atoms_tried": 3, "largest_move_of_the_rest_Å": 0.12}], "from_the_starting_surface": [{"leaves_as": "Ti(g)", "its_unpaired_electrons_in_r²SCAN+rVV10": 4, "energy_eV": {"r²SCAN+rVV10": 8.52, "RPBE": 8.07, "rev-vdW-DF2": 9.17}, "methods_on_the_sign": "they agree", "bonds_cut": {"Ti–N": 5}, "atoms_tried": 1, "largest_move_of_the_rest_Å": 0.13}]}, "the_modified_layer": {"about": "All in r²SCAN+rVV10, as means over each group. For the surface's own atoms, two numbers are the values before and after the modification. Bonds are judged by distance. A back bond joins two of the starting surface's atoms, other than H and terminal groups, and counts as broken once it's 25% longer or another atom has gone into it. ICOHP (more negative for a stronger covalent bond, and not a bond energy) and the bond order ICOBI come from our DFT code's own, still provisional projection, and compare only between bonds of the same elements. Bader's charges are left out where their basins are in doubt. Löwdin's depend on the projection, and show only trends.", "added_atoms": [{"atoms": "2 Cl, bonded to 1 Ti", "height_over_those_Å": 2.28, "Bader_charge_e": -0.63, "Löwdin_charge_e": -0.37, "Cl–Ti": {"length_Å": 2.284, "ICOHP_eV": -4.37, "ICOBI": 0.83}}, {"atoms": "1 Cl, bonded to 4 Ti", "height_over_those_Å": 1.56, "Bader_charge_e": -0.77, "Löwdin_charge_e": -0.34, "Cl–Ti": {"length_Å": 2.718, "ICOHP_eV": -1.51, "ICOBI": 0.24}}], "lowest_and_highest_added_atom_over_the_starting_top_Å": [1.44, 2.39], "mean_distance_to_the_nearest_like_added_atom_Å": {"Cl": 4.4}, "the_surface's_atoms": [{"atoms": "6 Ti, bonded to 1 Cl of the added atoms", "rise_Å": 0.11, "Bader_charge_e": [1.84, 1.83], "change_of_Löwdin_charge_e": 0.0, "back_bonds_an_atom": {"before": 5.0, "kept": 4.3, "lost_in_the_exchange": 0.7}, "kept_back_bonds": {"to": "N", "length_Å": [2.088, 2.09], "ICOHP_eV": [-3.54, -3.49], "ICOBI": [0.582, 0.569]}}], "broken_back_bonds_in_the_cell": 0}, "levels_eV": {"work_function_before_and_after": {"r²SCAN+rVV10": [2.8, 5.13], "RPBE": [2.63, 4.96], "rev-vdW-DF2": [3.19, 5.3]}, "its_change": {"r²SCAN+rVV10": 2.33, "RPBE": 2.32, "rev-vdW-DF2": 2.11}}, "other_structures": {"others_that_r²SCAN+rVV10_relaxed_to_within_0.01_to_0.2_eV_a_cell": 0}, "structure": {"about": "Relaxed in r²SCAN+rVV10, in Cartesian Å, and without its 32 deepest atoms.", "cell": [[8.449, 0.0, 0.0], [0.0, 8.449, 0.0], [0.0, 0.0, 26.0]], "added": ["Cl 2.09 6.35 10.77", "Cl 2.09 2.10 10.77", "Cl 6.34 4.22 9.83"], "others": ["Ti 2.11 6.38 8.49", "Ti 2.11 2.07 8.49", "N 6.34 8.45 8.36", "N 4.25 6.32 8.35", "N 4.25 2.13 8.35", "N 8.42 2.13 8.34", "N 8.42 6.32 8.34", "N 2.11 8.45 8.30", "N 2.11 4.22 8.29", "Ti 4.11 4.22 8.27", "Ti 0.12 4.22 8.27", "Ti 6.34 2.00 8.26", "Ti 6.34 6.45 8.26", "Ti 4.20 0.00 8.23", "Ti 0.03 8.45 8.23", "N 2.11 6.34 6.27", "N 2.11 2.11 6.27", "N 6.34 6.33 6.26", "N 6.34 2.12 6.26", "N 4.23 4.22 6.26", "N 8.44 4.22 6.25", "N 4.22 8.45 6.24", "N 0.00 8.45 6.24", "Ti 4.20 6.32 6.22", "Ti 4.20 2.13 6.22", "Ti 0.03 2.13 6.22", "Ti 0.03 6.32 6.22", "Ti 6.34 8.45 6.20", "Ti 2.11 4.22 6.19", "Ti 2.11 8.45 6.19", "Ti 6.34 4.22 6.12"]}, "run_times": ["r²SCAN+rVV10 relaxation of the starting surface in our DFT code, with other functionals' single points (64 atoms): 906 s on 16 vCPUs (AMD EPYC).", "r²SCAN+rVV10 relaxations of a gas in our DFT code, with other functionals' single points, 6 runs (1 to 4 atoms): 56 to 2,824 s each on 8 vCPUs (AMD EPYC).", "relaxations with the treatment undone, on the learned potential PET-MAD-S (1.6): 61 s on 32 vCPUs (AMD EPYC).", "r²SCAN+rVV10 relaxations of the surfaces that products leave behind, in our DFT code, with other functionals' single points, 3 runs (63 to 64 atoms): 399 to 935 s each on 32 vCPUs (AMD EPYC, AMD EPYC 9755, Intel Xeon).", "basin hopping on the learned potentials PET-MAD-XS and PET-MAD-S (1.6), 2 runs (66 atoms): 667 to 745 s each on 16 vCPUs (AMD EPYC).", "r²SCAN+rVV10 relaxations of a coverage's candidates in our DFT code, with other functionals' single points (66 atoms): 961 s on 32 vCPUs (AMD EPYC).", "relaxations with a learned potential, and not DFT (66 atoms): 1 s on one shared H100."]}